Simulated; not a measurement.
{"formula": "HgCl2", "space_group": "Pnma", "property": "relaxed structure and ground state", "method": {"name": "HSEsol", "program": "dft", "in_general": "The crystal is relaxed with density functional theory in a plane-wave PAW code, using HSEsol, a hybrid of PBEsol with a quarter of exact exchange at short range, with spin. DFT starts from a learned potential's guess (PET-MAD or PET-OMat) where that lies near the starting structure, and from the starting structure too where the guess goes far. A few collinear magnetic orders are tried wherever a moment survives, and the relaxation keeps the starting symmetry unless such an order lowers it. All this is at 0 K, for perfectly ordered crystals, without zero-point energy, spin–orbit coupling, a Hubbard U or long-range dispersion forces. Here r²SCAN relaxes each crystal first and searches its magnetic orders. HSEsol then relaxes it again on a coarser k-mesh, and its energy is corrected to the usual mesh by the change that r²SCAN shows between the two. In HSE06, where we tested it, that leaves an error of about 2 meV per atom in an insulator, and up to 20 in a metal. Where both functionals give a crystal no moments and a gap of over 0.15 eV, and r²SCAN shows that the coarser mesh displaces its structure, that is corrected in the same way.", "caveats": ["HSEsol keeps HSE06's screening length, which HSE06's authors chose partly by its agreement with 13 solids' measured band gaps, and this crystal may have been among them."]}, "values": {"volume_Å3_per_atom": 27.65, "density_g_per_cm3": 5.43, "formation_energy_eV_per_atom": -0.734, "band_gap_eV": 4.21, "least_direct_gap_eV": 4.21, "magnetic_order": "none"}, "structure": {"cell": {"a": 12.876, "b": 5.967, "c": 4.318}, "sites": [["Hg", "4c", 0.1286, 0.25, 0.0654], ["Cl", "4c", 0.2658, 0.25, 0.3998], ["Cl", "4c", 0.4937, 0.25, 0.7763]], "relaxed_in": "HSEsol", "starting_structure": "a measured one from the Crystallography Open Database", "before_relaxation": {"space_group": "Pnma", "cell": {"a": 12.735, "b": 5.963, "c": 4.325}, "sites": [["Hg", "4c", 0.126, 0.25, 0.05], ["Cl", "4c", 0.255, 0.25, 0.406], ["Cl", "4c", 0.496, 0.25, 0.806]]}}, "measured": ["Measured at an unlisted temperature: a = 12.735 Å, b = 5.963 Å and c = 4.325 Å (Wyckoff, Crystal Structures, volume 1, 1963; COD 9009212). The relaxed volume is 1.0% larger. In the measured cell, the relaxed fractional coordinates put every atom within 0.14 Å of its measured place."], "notes_on_the_results": {"notes": ["Relaxed HgCl₂: space group Pnma, 12 atoms in the primitive cell, 27.65 Å³ per atom, 5.43 g/cm³", "Neighbours: Hg has 2 Cl at 2.28 Å (179° apart) [4 more Cl at 3.33 to 3.37 Å]. Cl1 has 1 Hg at 2.28 Å. Cl2 has 1 Hg at 2.28 Å.", "The strongest bonds, judged by their lengths, form separate HgCl₂ groups, and the shortest contact between those is Hg–Cl at 3.33 Å.", "DFT ends in this structure both from the starting structure and from a learned potential's guess. Those two relaxations were in r²SCAN, from whose result HSEsol went on.", "Formation energy: −0.734 eV per atom, from solid Hg (space group R-3m) and Cl₂ molecules.", "Magnetism: no moments.", "r²SCAN had relaxed the crystal to 28.16 Å³ per atom.", "Band gap (HSEsol): 4.21 eV, direct, at Γ. On this structure r²SCAN's gap is 3.37 eV, and direct."]}, "run_times": {"this_calculation": ["r²SCAN single point, 4 runs (12 atoms): from 5 s (12 k-points) to 34 s (24 k-points, spin-polarised) on 4 vCPUs, summing to 92 s.", "r²SCAN relaxation, 3 runs (12 atoms, 24 k-points): from 22 s (6 steps) to 2.0 min (13 steps) on 4 vCPUs, summing to 3.0 min.", "r²SCAN relaxation (12 atoms, 120 k-points, 2 steps): 7 s on 16 vCPUs (AMD EPYC).", "HSEsol relaxation (12 atoms, 12 k-points, 6 steps): 3.4 min on 16 vCPUs (Intel Xeon).", "r²SCAN single point with band energies (12 atoms, 30 k-points, bands at 72 k-points): 5 s on 16 vCPUs (AMD EPYC).", "r²SCAN single point with band energies (12 atoms, 30 k-points, bands at 4 k-points): 11 s on 4 vCPUs (Intel Xeon).", "HSEsol single point with band energies (12 atoms, 18 k-points, bands at 2 k-points): 52 s on 16 vCPUs (AMD EPYC).", "Together these used 91 vCPU-minutes."]}}